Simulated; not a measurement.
{"formula": "Ce5SmN6", "space_group": "C2/m", "property": "plasma frequency and Fermi velocity", "method": {"name": "r²SCAN", "program": "Our DFT code and BoltzTraP2 26.3.1", "known_error": "In our tests on 28 metals, its plasma frequencies missed the measured ones by 13% in the median and were mostly too high, most of all in the magnets Fe and FeSn, at 1.7 and 2.6 times the measured."}, "notes": ["BoltzTraP2 interpolated the bands from 6992 irreducible k-points. The sums over the Fermi surface are at 300 K, without spin–orbit coupling. The plasma frequency is Drude's, unscreened. All electrons are taken to have one mean free path λ, which isn't calculated. Correlations that make electrons heavier are left out.", "These are the figures of the magnetic order that is given, and can change much with that order.", "Where Ce's 4f states lie at the Fermi level, their correlation can make the real velocity and plasma frequency far lower.", "The remaining notes are on the crystal's structure and ground state.", "Sm is calculated as trivalent, with its 4f electrons held in the core, so their moment and levels are left out. Its PAW file is pslibrary's, regenerated with an added f projector that was set by agreement with VASP.", "r²SCAN leaves the 4f electron of trivalent Ce at the Fermi level, which can make an insulator a metal. A partly filled 4f shell has several states in r²SCAN, and a calculation can end in one that is up to 0.1 eV per atom above the lowest.", "r²SCAN can give a metal moments that are too large, or that the real one lacks, and can choose the wrong order."], "caution": "The crystal's structure or ground state is in some doubt; see the notes after the results.", "structure": {"cell": {"a": 6.213, "b": 10.756, "c": 6.212, "beta": 109.48}, "sites": [["Ce", "2a", 0, 0, 0], ["Ce", "4g", 0, 0.3336, 0], ["Ce", "4h", 0, 0.1667, 0.5], ["Sm", "2d", 0, 0.5, 0.5], ["N", "4i", 0.2486, 0, 0.7521], ["N", "8j", 0.2483, 0.1678, 0.2486]], "relaxed_in": "r²SCAN", "starting_structure": "a calculated one from the Alexandria database"}, "values": {"plasma_frequency_eV": 2.94, "rms_fermi_velocity_1e5_m_per_s": 2.45, "resistivity_times_mean_free_path_1e-16_ohm_m2": 20.2, "lowest_plasma_frequency_eV": 2.87, "highest_plasma_frequency_eV": 2.98, "resistivity_times_mean_free_path_along_best_axis_1e-16_ohm_m2": 19.8, "resistivity_times_mean_free_path_along_worst_axis_1e-16_ohm_m2": 20.7, "spin_polarisation_of_current_percent": -56}, "ground_state": {"method": "r²SCAN", "program": "our DFT code", "energy_above_hull_meV_per_atom": 1, "magnetic_order_without_the_4f_moments_of_Sm": "ferromagnetic", "kind_of_order_is_decided_in_this_method": false}, "notes_on_the_results": {"notes": ["The plasma frequency is 2.98 eV at 16° from a, 2.96 along b and 2.87 at 16° from the normal to the ab plane, with a root mean square of 2.94.", "The resistivity times λ is 19.8 × 10⁻¹⁶ Ω m² at 7° from a, 20.1 along b and 20.7 at 7° from the normal to the ab plane, with a harmonic mean of 20.2.", "The mean plasma frequency is 1.37 eV for the majority spin and 2.60 eV for the minority spin, which add in squares. In these sums the two spins have 0.76 and 0.14 states per eV and atom, with root-mean-square velocities of 1.24 and 5.58 × 10⁵ m/s. With one relaxation time, the current's spin polarisation is 56%, in favour of the minority spin.", "The remaining notes are on the crystal's structure and ground state.", "The magnetic order is undecided, since the lowest states are too close to rank with confidence."]}, "run_times": {"this_property": ["Our DFT code, r²SCAN single point with band energies, 21 runs (12 atoms, 8×8×8 k-mesh, spin-polarised): from 49 s to 2.6 min (both of those: bands at 700 k-points) on 16 vCPUs (Intel Xeon), summing to 29 min.", "BoltzTraP2, band interpolation and Boltzmann transport, 4 runs (12 atoms): from 5 s (13 bands, 129 irreducible k-points) to 21 s (14 bands, 2,114 irreducible k-points) on 4 vCPUs (Intel Xeon), summing to 39 s.", "BoltzTraP2, band interpolation and Boltzmann transport (12 atoms, 14 bands, 6,992 irreducible k-points): 2.0 min on 32 vCPUs (Intel Xeon).", "Together these used 8.8 vCPU-hours."]}}